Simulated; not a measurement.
{"material": "amorphous Ta₂O₅ on InAs", "family": "amorphous insulators on silicon, germanium and other cubic channels", "design": {"channel": "InAs", "host": "Ta", "guest": null, "share": 0.2, "nitrogen": 0}, "what": "one periodic stack of amorphous Ta₂O₅ and InAs(001), with two interfaces", "formula": "In48Ta42As40O117", "method": "A stack is periodic, with two abrupt interfaces on InAs(001), and has no native oxide, interlayer, hydrogen or fixed charge. Both of the channel's faces end in In. The insulator has just enough extra anions to take the electrons of the faces' cut bonds. The insulator was melted and quenched between the faces by the learned potential PET-MAD, with every mass set to 25 u, under restraints that keep the channel whole, its back bonds free of anions, the anions apart and the film unpolarised. Then r²SCAN relaxed it for up to about eight steps at one k-point, with the channel's inner planes held, and lined up the two sides by the potentials at their atoms. The insulator's edges are medians over 6 cells of the glass alone, which PET-MAD quenched and r²SCAN relaxed. They are from PBE0 with 1/ε∞ of exact exchange, in one snapshot of PET-MAD's zero-point and 300 K vibrations. The channel's edges are HSE06's at r²SCAN's lattice, with the valence edge raised as spin–orbit coupling raises r²SCAN's. The code is our DFT code, but for the channel's lattice and spin–orbit shift and the glass's ε∞, which are VASP's.", "check_against_measurements": {"summary": "This method failed its check, against internal photoemission from one group on 12 channels and photoemission from seven groups on silicon. Between channels, a change in the insulator's conduction edge over the channel's valence edge was 0.68 eV off (root mean square), where 0.5 was allowed and predicting no change gives 0.70. A change of insulator was 0.69 eV off for electrons, against 0.64, and 0.87 for holes, against 0.92. Without silica, both were about twice as far off as predicting no change. Against internal photoemission, the conduction edges of insulators other than silica lay 0.5 eV too low on silicon, on average, and 0.5 eV too high on germanium. Barriers for holes were 0.7 eV too high on average, and Al₂O₃'s and HfO₂'s on silicon 0.9 to 2.3 eV too high. Nine of the alloy channels weren't compared, SiGe among them. The channel's gap, which the barrier for electrons subtracts, is unchecked, as are the density, the permittivity and the bonds.", "properties": {}}, "caveats": ["The potential feels no long-range field, and it sets where the ions near the interface end up, and so the interface's dipole. Melting eight pairs again in r²SCAN moved their mean barriers by up to 0.7 eV, and the standard errors leave that out.", "A stack has a gap if r²SCAN gives it over 0.3 eV at its one k-point. The others are averaged in, and the mean is unsound if they are the majority.", "By our own rule, a cell is partly crystallised if its cations' strongest Bragg peak is over half a perfect crystal's. Glassy ones have 0.15 to 0.4 of it, and some lie between.", "The hybrid's gaps of these glasses can miss those of real films by about 2 eV either way. Silica's is 9.9 eV against a measured 8.9 (Afanas'ev and Stesmans, 2000)."], "this_stack": {"electron_barrier_ev": 2.218, "hole_barrier_ev": 3.225, "r2scan_gap_at_one_k_point_ev": 1.192}, "mean_of_all_stacks": {"electron_barrier_ev": 2.494, "hole_barrier_ev": 2.949, "percent_with_a_gap": 100.0}, "partly_crystallised": false, "strongest_bragg_peak_of_the_cations": 0.298, "mean_atom_of_the_channel_faces": {"bonds_to_insulator_anions": 2.438, "bonds_to_insulator_cations": 0.0, "bonds_along_the_face": 0.0, "share_with_under_four_bonds": 0.0}, "largest_force_left_ev_angstrom": 0.408, "quench_ps": 14.1, "structure_from_learned_potential": {"lattice_angstrom": [[12.219, 0.0, 0.0], [0.0, 12.219, 0.0], [0.0, 0.0, 35.181]], "sites_fractional": [["In", 0.9931, 0.012, 0.4426], ["In", 0.2452, 0.2432, 0.4243], ["In", 0.9946, 0.4977, 0.4224], ["In", 0.2277, 0.6882, 0.4445], ["In", 0.5197, 0.0426, 0.4351], ["In", 0.7581, 0.2624, 0.43], ["In", 0.4625, 0.4681, 0.4442], ["In", 0.7492, 0.7754, 0.4253], ["As", 0.1246, 0.372, 0.3836], ["As", 0.3805, 0.1249, 0.3854], ["As", 0.1287, 0.8717, 0.4025], ["As", 0.3763, 0.6185, 0.3928], ["As", 0.6163, 0.3846, 0.3931], ["As", 0.8723, 0.1189, 0.3902], ["As", 0.6134, 0.8956, 0.3885], ["As", 0.8675, 0.6337, 0.3874], ["In", 0.9933, 0.2421, 0.3458], ["In", 0.2448, 0.9902, 0.3496], ["In", 0.0081, 0.761, 0.3497], ["In", 0.2557, 0.5041, 0.3456], ["In", 0.5058, 0.2565, 0.3463], ["In", 0.7502, 0.0023, 0.3453], ["In", 0.4957, 0.7497, 0.3483], ["In", 0.744, 0.4984, 0.347], ["As", 0.125, 0.125, 0.3039], ["As", 0.375, 0.375, 0.3039], ["As", 0.125, 0.625, 0.3039], ["As", 0.375, 0.875, 0.3039], ["As", 0.625, 0.125, 0.3039], ["As", 0.875, 0.375, 0.3039], ["As", 0.625, 0.625, 0.3039], ["As", 0.875, 0.875, 0.3039], ["In", 0.0, 0.0, 0.2605], ["In", 0.25, 0.25, 0.2605], ["In", 0.0, 0.5, 0.2605], ["In", 0.25, 0.75, 0.2605], ["In", 0.5, 0.0, 0.2605], ["In", 0.75, 0.25, 0.2605], ["In", 0.5, 0.5, 0.2605], ["In", 0.75, 0.75, 0.2605], ["As", 0.125, 0.375, 0.2171], ["As", 0.375, 0.125, 0.2171], ["As", 0.125, 0.875, 0.2171], ["As", 0.375, 0.625, 0.2171], ["As", 0.625, 0.375, 0.2171], ["As", 0.875, 0.125, 0.2171], ["As", 0.625, 0.875, 0.2171], ["As", 0.875, 0.625, 0.2171], ["In", 0.0, 0.25, 0.1737], ["In", 0.25, 0.0, 0.1737], ["In", 0.0, 0.75, 0.1737], ["In", 0.25, 0.5, 0.1737], ["In", 0.5, 0.25, 0.1737], ["In", 0.75, 0.0, 0.1737], ["In", 0.5, 0.75, 0.1737], ["In", 0.75, 0.5, 0.1737], ["As", 0.125, 0.125, 0.1302], ["As", 0.375, 0.375, 0.1302], ["As", 0.125, 0.625, 0.1302], ["As", 0.375, 0.875, 0.1302], ["As", 0.625, 0.125, 0.1302], ["As", 0.875, 0.375, 0.1302], ["As", 0.625, 0.625, 0.1302], ["As", 0.875, 0.875, 0.1302], ["In", 0.0013, 0.0046, 0.0876], ["In", 0.2516, 0.2479, 0.0872], ["In", 0.0012, 0.5032, 0.087], ["In", 0.2469, 0.7512, 0.0857], ["In", 0.4953, 0.0031, 0.0881], ["In", 0.7521, 0.2486, 0.0874], ["In", 0.5007, 0.5, 0.0864], ["In", 0.7434, 0.7531, 0.0883], ["As", 0.1328, 0.3796, 0.0448], ["As", 0.3608, 0.1096, 0.0441], ["As", 0.1234, 0.8837, 0.0435], ["As", 0.3758, 0.6264, 0.0407], ["As", 0.6182, 0.3629, 0.0458], ["As", 0.8899, 0.1389, 0.0434], ["As", 0.6173, 0.8763, 0.0445], ["As", 0.8635, 0.626, 0.0463], ["In", 0.9782, 0.3019, 0.0002], ["In", 0.2353, 0.9965, 0.9902], ["In", 0.963, 0.7805, 0.0096], ["In", 0.2825, 0.4704, 0.0001], ["In", 0.5046, 0.214, 0.0044], ["In", 0.7539, 0.0071, 0.01], ["In", 0.4805, 0.7722, 0.9986], ["In", 0.75, 0.4865, 0.0053], ["O", 0.9917, 0.7666, 0.6368], ["O", 0.5564, 0.1324, 0.6755], ["O", 0.2115, 0.7143, 0.5072], ["Ta", 0.5532, 0.4655, 0.5421], ["O", 0.8683, 0.8707, 0.454], ["O", 0.5155, 0.8854, 0.6682], ["O", 0.6066, 0.3448, 0.6457], ["Ta", 0.3276, 0.6307, 0.5264], ["O", 0.1715, 0.076, 0.647], ["O", 0.6544, 0.1317, 0.9862], ["O", 0.1957, 0.5105, 0.5319], ["O", 0.1163, 0.3424, 0.4895], ["O", 0.1198, 0.9387, 0.9498], ["O", 0.6199, 0.7376, 0.4629], ["Ta", 0.3436, 0.9497, 0.74], ["Ta", 0.284, 0.5238, 0.7856], ["O", 0.2443, 0.7721, 0.9273], ["O", 0.4295, 0.3808, 0.9786], ["Ta", 0.5503, 0.1963, 0.8328], ["O", 0.829, 0.0555, 0.5876], ["O", 0.5818, 0.3526, 0.8366], ["Ta", 0.9, 0.2365, 0.8773], ["O", 0.5347, 0.651, 0.8665], ["Ta", 0.8238, 0.0771, 0.7994], ["O", 0.6726, 0.8444, 0.7502], ["O", 0.4646, 0.2164, 0.7859], ["O", 0.2805, 0.1392, 0.9618], ["O", 0.8477, 0.8833, 0.9811], ["Ta", 0.3615, 0.25, 0.7479], ["O", 0.5401, 0.0348, 0.8222], ["O", 0.9973, 0.98, 0.5025], ["O", 0.0368, 0.7141, 0.962], ["O", 0.2522, 0.6496, 0.8284], ["O", 0.3428, 0.8026, 0.7185], ["Ta", 0.0574, 0.5831, 0.516], ["O", 0.4695, 0.206, 0.51], ["O", 0.464, 0.2953, 0.7128], ["O", 0.2794, 0.2595, 0.5357], ["O", 0.2421, 0.237, 0.7049], ["Ta", 0.5948, 0.7558, 0.9005], ["O", 0.7249, 0.8217, 0.8798], ["O", 0.0998, 0.5763, 0.4607], ["Ta", 0.1833, 0.1003, 0.6987], ["Ta", 0.7967, 0.8716, 0.9264], ["O", 0.9732, 0.9907, 0.7899], ["O", 0.842, 0.35, 0.8478], ["O", 0.2968, 0.3696, 0.7715], ["O", 0.8992, 0.3757, 0.4462], ["Ta", 0.6561, 0.5415, 0.746], ["Ta", 0.8948, 0.8407, 0.5068], ["O", 0.9396, 0.8592, 0.9094], ["O", 0.8295, 0.2109, 0.9236], ["O", 0.7245, 0.8459, 0.5922], ["Ta", 0.5908, 0.9219, 0.793], ["O", 0.3636, 0.048, 0.6154], ["Ta", 0.9423, 0.0557, 0.5507], ["O", 0.9263, 0.8322, 0.7307], ["O", 0.4737, 0.7337, 0.9401], ["O", 0.6438, 0.1662, 0.8797], ["Ta", 0.6935, 0.9889, 0.5654], ["O", 0.5127, 0.8046, 0.8123], ["O", 0.9444, 0.2019, 0.5358], ["Ta", 0.4777, 0.0239, 0.6506], ["O", 0.9634, 0.4672, 0.5152], ["O", 0.6477, 0.4092, 0.723], ["O", 0.0562, 0.6429, 0.5683], ["O", 0.5654, 0.4021, 0.489], ["Ta", 0.0886, 0.8066, 0.9256], ["O", 0.9839, 0.7167, 0.5014], ["O", 0.3965, 0.4672, 0.5326], ["Ta", 0.3873, 0.6556, 0.7161], ["Ta", 0.6246, 0.2409, 0.5081], ["O", 0.3339, 0.0048, 0.9056], ["O", 0.7351, 0.0125, 0.9303], ["O", 0.2771, 0.0322, 0.5477], ["O", 0.5814, 0.5447, 0.7922], ["O", 0.0812, 0.7749, 0.7905], ["O", 0.2232, 0.472, 0.9464], ["O", 0.6302, 0.5951, 0.5323], ["O", 0.0889, 0.7292, 0.8754], ["O", 0.3424, 0.5682, 0.4745], ["O", 0.741, 0.9502, 0.8086], ["Ta", 0.2594, 0.3795, 0.5071], ["O", 0.7715, 0.7579, 0.5179], ["Ta", 0.3599, 0.1536, 0.9166], ["O", 0.4984, 0.7828, 0.597], ["O", 0.5355, 0.6192, 0.7221], ["O", 0.3351, 0.6412, 0.5811], ["O", 0.8123, 0.0396, 0.7402], ["O", 0.7069, 0.5368, 0.8558], ["O", 0.693, 0.7621, 0.9452], ["Ta", 0.675, 0.1639, 0.931], ["O", 0.4972, 0.4599, 0.8978], ["O", 0.0745, 0.0589, 0.5797], ["O", 0.391, 0.488, 0.8255], ["Ta", 0.613, 0.2803, 0.6888], ["O", 0.5203, 0.8861, 0.8962], ["O", 0.6231, 0.1646, 0.4572], ["O", 0.6068, 0.8957, 0.5315], ["O", 0.7787, 0.2702, 0.4918], ["O", 0.6315, 0.3399, 0.5534], ["O", 0.1613, 0.9546, 0.7301], ["O", 0.2684, 0.2787, 0.9026], ["O", 0.4987, 0.1715, 0.9408], ["O", 0.7393, 0.8423, 0.6711], ["O", 0.4324, 0.186, 0.866], ["Ta", 0.0526, 0.7802, 0.5924], ["O", 0.7715, 0.2348, 0.6953], ["O", 0.9943, 0.1811, 0.4616], ["O", 0.294, 0.1002, 0.7533], ["Ta", 0.3437, 0.1127, 0.5073], ["Ta", 0.5347, 0.5004, 0.8438], ["Ta", 0.4594, 0.6426, 0.6154], ["Ta", 0.823, 0.4931, 0.8285], ["O", 0.3353, 0.3535, 0.4597], ["O", 0.453, 0.718, 0.5192], ["Ta", 0.0432, 0.887, 0.7612], ["O", 0.3434, 0.0194, 0.6896], ["O", 0.0778, 0.3003, 0.9529], ["O", 0.1193, 0.494, 0.8781], ["O", 0.2397, 0.1381, 0.4703], ["O", 0.3424, 0.8158, 0.8659], ["Ta", 0.1001, 0.6075, 0.8444], ["O", 0.7034, 0.1668, 0.8057], ["Ta", 0.544, 0.4292, 0.9462], ["O", 0.6204, 0.5421, 0.968], ["O", 0.4905, 0.9645, 0.7521], ["O", 0.0396, 0.2816, 0.8809], ["O", 0.3825, 0.6333, 0.6626], ["Ta", 0.6238, 0.8199, 0.631], ["O", 0.6031, 0.6724, 0.6429], ["O", 0.8088, 0.9733, 0.5258], ["O", 0.9609, 0.8664, 0.5617], ["O", 0.5179, 0.5165, 0.5934], ["O", 0.2844, 0.5484, 0.7298], ["Ta", 0.8811, 0.162, 0.7224], ["O", 0.5888, 0.9947, 0.6115], ["O", 0.1887, 0.8649, 0.6005], ["Ta", 0.3715, 0.8568, 0.9199], ["O", 0.3821, 0.658, 0.7758], ["Ta", 0.3562, 0.7697, 0.8172], ["O", 0.6497, 0.3219, 0.9429], ["Ta", 0.6103, 0.7472, 0.5145], ["Ta", 0.2162, 0.0139, 0.5969], ["O", 0.9429, 0.5848, 0.8356], ["O", 0.8924, 0.1103, 0.8484], ["Ta", 0.9575, 0.2988, 0.4907], ["O", 0.4241, 0.0068, 0.4816], ["Ta", 0.1533, 0.3707, 0.9156], ["O", 0.8677, 0.4042, 0.9789], ["O", 0.375, 0.8991, 0.9743], ["O", 0.2985, 0.8836, 0.7891], ["O", 0.136, 0.5174, 0.7967], ["O", 0.8964, 0.214, 0.7703], ["Ta", 0.7793, 0.7963, 0.7184], ["O", 0.6475, 0.1229, 0.5423], ["O", 0.7876, 0.499, 0.778], ["O", 0.759, 0.6465, 0.723], ["O", 0.027, 0.132, 0.705]]}, "structure_after_r2scan": {"lattice_angstrom": [[12.219, 0.0, 0.0], [0.0, 12.219, 0.0], [0.0, 0.0, 35.181]], "sites_fractional": [["In", 0.0086, 0.0031, 0.4414], ["In", 0.2169, 0.2352, 0.4358], ["In", 0.0017, 0.4943, 0.4228], ["In", 0.2477, 0.6724, 0.4451], ["In", 0.5234, 0.0426, 0.4346], ["In", 0.7693, 0.2551, 0.4306], ["In", 0.4769, 0.4494, 0.4451], ["In", 0.7556, 0.7763, 0.4254], ["As", 0.1312, 0.3684, 0.3848], ["As", 0.3707, 0.1326, 0.391], ["As", 0.1404, 0.8646, 0.4017], ["As", 0.3879, 0.608, 0.392], ["As", 0.6246, 0.3756, 0.3935], ["As", 0.8811, 0.1126, 0.3909], ["As", 0.6167, 0.8944, 0.3887], ["As", 0.8717, 0.6303, 0.3887], ["In", 0.9957, 0.2436, 0.3466], ["In", 0.2502, 0.9942, 0.3508], ["In", 0.0103, 0.761, 0.3502], ["In", 0.2564, 0.5039, 0.3459], ["In", 0.5001, 0.2511, 0.3478], ["In", 0.7521, 0.0036, 0.3456], ["In", 0.4967, 0.7499, 0.3485], ["In", 0.7454, 0.4987, 0.3475], ["As", 0.125, 0.125, 0.3039], ["As", 0.375, 0.375, 0.3039], ["As", 0.125, 0.625, 0.3039], ["As", 0.375, 0.875, 0.3039], ["As", 0.625, 0.125, 0.3039], ["As", 0.875, 0.375, 0.3039], ["As", 0.625, 0.625, 0.3039], ["As", 0.875, 0.875, 0.3039], ["In", 0.0, 0.0, 0.2605], ["In", 0.25, 0.25, 0.2605], ["In", 0.0, 0.5, 0.2605], ["In", 0.25, 0.75, 0.2605], ["In", 0.5, 0.0, 0.2605], ["In", 0.75, 0.25, 0.2605], ["In", 0.5, 0.5, 0.2605], ["In", 0.75, 0.75, 0.2605], ["As", 0.125, 0.375, 0.2171], ["As", 0.375, 0.125, 0.2171], ["As", 0.125, 0.875, 0.2171], ["As", 0.375, 0.625, 0.2171], ["As", 0.625, 0.375, 0.2171], ["As", 0.875, 0.125, 0.2171], ["As", 0.625, 0.875, 0.2171], ["As", 0.875, 0.625, 0.2171], ["In", 0.0, 0.25, 0.1737], ["In", 0.25, 0.0, 0.1737], ["In", 0.0, 0.75, 0.1737], ["In", 0.25, 0.5, 0.1737], ["In", 0.5, 0.25, 0.1737], ["In", 0.75, 0.0, 0.1737], ["In", 0.5, 0.75, 0.1737], ["In", 0.75, 0.5, 0.1737], ["As", 0.125, 0.125, 0.1302], ["As", 0.375, 0.375, 0.1302], ["As", 0.125, 0.625, 0.1302], ["As", 0.375, 0.875, 0.1302], ["As", 0.625, 0.125, 0.1302], ["As", 0.875, 0.375, 0.1302], ["As", 0.625, 0.625, 0.1302], ["As", 0.875, 0.875, 0.1302], ["In", 0.9993, 0.0082, 0.0863], ["In", 0.2523, 0.2464, 0.0851], ["In", 0.0053, 0.4952, 0.0851], ["In", 0.2462, 0.7525, 0.0872], ["In", 0.4967, 0.0017, 0.0882], ["In", 0.7554, 0.2493, 0.0851], ["In", 0.5026, 0.496, 0.0856], ["In", 0.7501, 0.7472, 0.0884], ["As", 0.1325, 0.3728, 0.0383], ["As", 0.3664, 0.1085, 0.042], ["As", 0.1334, 0.8902, 0.0446], ["As", 0.3685, 0.6215, 0.0436], ["As", 0.6283, 0.3719, 0.0403], ["As", 0.8933, 0.1427, 0.0387], ["As", 0.6237, 0.8733, 0.0468], ["As", 0.8677, 0.6201, 0.0448], ["In", 0.9802, 0.3062, 0.9877], ["In", 0.2476, 0.989, 0.9875], ["In", 0.9864, 0.7686, 0.0124], ["In", 0.2845, 0.477, 0.9958], ["In", 0.5283, 0.2009, 0.0067], ["In", 0.7656, 0.9919, 0.0103], ["In", 0.4791, 0.7678, 0.0066], ["In", 0.7544, 0.5035, 0.9947], ["O", 0.0038, 0.748, 0.6356], ["O", 0.5763, 0.1076, 0.6799], ["O", 0.2294, 0.6936, 0.5085], ["Ta", 0.579, 0.4503, 0.5416], ["O", 0.8834, 0.8593, 0.4541], ["O", 0.543, 0.8613, 0.6702], ["O", 0.6318, 0.3166, 0.6498], ["Ta", 0.3503, 0.6143, 0.5275], ["O", 0.1933, 0.0437, 0.6516], ["O", 0.6554, 0.1027, 0.9815], ["O", 0.2177, 0.4935, 0.5321], ["O", 0.1433, 0.323, 0.4901], ["O", 0.1365, 0.9221, 0.9476], ["O", 0.6313, 0.7375, 0.4644], ["Ta", 0.3754, 0.9234, 0.7441], ["Ta", 0.3138, 0.5039, 0.7857], ["O", 0.2738, 0.7579, 0.9284], ["O", 0.4365, 0.4151, 0.9768], ["Ta", 0.569, 0.1703, 0.8354], ["O", 0.8566, 0.0424, 0.5886], ["O", 0.609, 0.3239, 0.8356], ["Ta", 0.9623, 0.225, 0.8831], ["O", 0.5541, 0.6069, 0.876], ["Ta", 0.8509, 0.0562, 0.8071], ["O", 0.7046, 0.8195, 0.757], ["O", 0.4853, 0.185, 0.7886], ["O", 0.2647, 0.1301, 0.9545], ["O", 0.8683, 0.8699, 0.9861], ["Ta", 0.3807, 0.2249, 0.7509], ["O", 0.5651, 0.0068, 0.828], ["O", 0.0154, 0.9686, 0.5009], ["O", 0.0816, 0.6963, 0.9699], ["O", 0.2845, 0.6308, 0.832], ["O", 0.3749, 0.7807, 0.7204], ["Ta", 0.0806, 0.5678, 0.5157], ["O", 0.4928, 0.1868, 0.5142], ["O", 0.4851, 0.2715, 0.7169], ["O", 0.3023, 0.2387, 0.5405], ["O", 0.2638, 0.2075, 0.7085], ["Ta", 0.617, 0.694, 0.9165], ["O", 0.7434, 0.7575, 0.8914], ["O", 0.1193, 0.5618, 0.4603], ["Ta", 0.2058, 0.0695, 0.7034], ["Ta", 0.8137, 0.837, 0.9327], ["O", 0.0037, 0.9618, 0.7954], ["O", 0.8907, 0.336, 0.857], ["O", 0.3183, 0.3452, 0.7746], ["O", 0.915, 0.3644, 0.4469], ["Ta", 0.6877, 0.5169, 0.7493], ["Ta", 0.9142, 0.8255, 0.5062], ["O", 0.9564, 0.8134, 0.9175], ["O", 0.8684, 0.1814, 0.9278], ["O", 0.7547, 0.8318, 0.5958], ["Ta", 0.6214, 0.8938, 0.8], ["O", 0.3851, 0.0225, 0.6192], ["Ta", 0.9681, 0.0376, 0.5506], ["O", 0.9588, 0.8068, 0.7364], ["O", 0.4862, 0.7113, 0.9508], ["O", 0.6594, 0.1451, 0.8846], ["Ta", 0.7196, 0.9739, 0.5691], ["O", 0.5447, 0.7739, 0.818], ["O", 0.9701, 0.1818, 0.5323], ["Ta", 0.5012, 0.9998, 0.6534], ["O", 0.9907, 0.4457, 0.5138], ["O", 0.6705, 0.3851, 0.7262], ["O", 0.0745, 0.6236, 0.5681], ["O", 0.5844, 0.383, 0.4895], ["Ta", 0.1177, 0.7822, 0.9291], ["O", 0.0009, 0.6983, 0.5011], ["O", 0.4188, 0.4506, 0.5338], ["Ta", 0.4226, 0.6332, 0.718], ["Ta", 0.6464, 0.222, 0.5097], ["O", 0.3879, 0.9976, 0.9128], ["O", 0.7603, 0.9828, 0.9314], ["O", 0.3036, 0.0072, 0.5514], ["O", 0.6096, 0.5256, 0.7943], ["O", 0.1042, 0.7401, 0.7983], ["O", 0.2048, 0.4511, 0.9454], ["O", 0.6521, 0.5805, 0.5301], ["O", 0.1144, 0.7136, 0.8771], ["O", 0.3715, 0.5601, 0.4754], ["O", 0.7697, 0.926, 0.8172], ["Ta", 0.2865, 0.3593, 0.5117], ["O", 0.7904, 0.7442, 0.5171], ["Ta", 0.3714, 0.1561, 0.9176], ["O", 0.5283, 0.7642, 0.5993], ["O", 0.5703, 0.5992, 0.7238], ["O", 0.3618, 0.621, 0.5826], ["O", 0.8387, 0.0083, 0.7472], ["O", 0.7315, 0.5082, 0.856], ["O", 0.7174, 0.7325, 0.9597], ["Ta", 0.7196, 0.145, 0.9317], ["O", 0.5099, 0.406, 0.8947], ["O", 0.0994, 0.0421, 0.5807], ["O", 0.4201, 0.4667, 0.8255], ["Ta", 0.635, 0.2545, 0.6933], ["O", 0.5526, 0.8319, 0.9029], ["O", 0.6376, 0.1554, 0.4578], ["O", 0.6301, 0.8816, 0.5356], ["O", 0.803, 0.2501, 0.4915], ["O", 0.6605, 0.3272, 0.553], ["O", 0.1835, 0.9243, 0.7346], ["O", 0.295, 0.286, 0.8998], ["O", 0.482, 0.2163, 0.9474], ["O", 0.7645, 0.819, 0.6766], ["O", 0.4486, 0.1672, 0.8671], ["Ta", 0.071, 0.7608, 0.5926], ["O", 0.7893, 0.2026, 0.702], ["O", 0.0331, 0.1775, 0.4565], ["O", 0.316, 0.0714, 0.7565], ["Ta", 0.3661, 0.0919, 0.5115], ["Ta", 0.5621, 0.472, 0.8452], ["Ta", 0.4872, 0.6233, 0.6162], ["Ta", 0.8543, 0.4694, 0.8317], ["O", 0.3506, 0.3378, 0.4631], ["O", 0.4718, 0.7071, 0.5222], ["Ta", 0.0726, 0.8587, 0.7677], ["O", 0.37, 0.992, 0.6935], ["O", 0.0403, 0.3005, 0.9295], ["O", 0.1431, 0.4831, 0.869], ["O", 0.2596, 0.1179, 0.4761], ["O", 0.3683, 0.8157, 0.8675], ["Ta", 0.1198, 0.6143, 0.8377], ["O", 0.7262, 0.1382, 0.8097], ["Ta", 0.5535, 0.395, 0.9434], ["O", 0.6354, 0.5289, 0.9477], ["O", 0.5203, 0.9371, 0.7581], ["O", 0.1007, 0.251, 0.8657], ["O", 0.415, 0.6154, 0.6638], ["Ta", 0.6544, 0.7982, 0.6344], ["O", 0.6364, 0.65, 0.6429], ["O", 0.8316, 0.9554, 0.528], ["O", 0.9884, 0.8519, 0.56], ["O", 0.5463, 0.4984, 0.5932], ["O", 0.328, 0.5171, 0.73], ["Ta", 0.9034, 0.1309, 0.7279], ["O", 0.6144, 0.9795, 0.6142], ["O", 0.2072, 0.8428, 0.6024], ["Ta", 0.4048, 0.8445, 0.9223], ["O", 0.4072, 0.6402, 0.7767], ["Ta", 0.3859, 0.7488, 0.8219], ["O", 0.6754, 0.2957, 0.946], ["Ta", 0.6286, 0.7368, 0.5159], ["Ta", 0.2373, 0.9912, 0.6001], ["O", 0.9632, 0.5757, 0.8347], ["O", 0.9198, 0.1007, 0.854], ["Ta", 0.979, 0.2864, 0.4898], ["O", 0.4457, 0.9909, 0.4833], ["Ta", 0.1674, 0.368, 0.9038], ["O", 0.8798, 0.4245, 0.9716], ["O", 0.3892, 0.8903, 0.9773], ["O", 0.3209, 0.8543, 0.7916], ["O", 0.1647, 0.517, 0.7919], ["O", 0.9212, 0.1846, 0.7755], ["Ta", 0.8091, 0.7749, 0.7238], ["O", 0.6749, 0.1066, 0.544], ["O", 0.8149, 0.4642, 0.7814], ["O", 0.7918, 0.6247, 0.7279], ["O", 0.0504, 0.1007, 0.7108]]}, "definitions": "The barrier for holes is the channel's valence edge less the insulator's, and that for electrons is the insulator's conduction edge less the channel's. By our own rule, the glass's valence edge passes over one filled level for every 20 anions, which in oxides usually puts it 0.2 to 0.7 eV under the highest, and with nitrogen can put it further. Its conduction edge passes over up to as many empty levels that are spread over fewer than ten atoms.", "run_times": ["r²SCAN and HSE06 on the channel's crystal in our DFT code (8 atoms): 52 s on 16 vCPUs (AMD EPYC).", "melt, quench and vibrations of the glass with PET-MAD, 6 runs (98 atoms): 900 to 1,981 s each on 4 vCPUs (AMD EPYC, Intel Xeon).", "r²SCAN relaxation of the glass in our DFT code, 6 runs (98 atoms): 135 to 507 s each on 16 vCPUs (AMD EPYC, Intel Xeon).", "levels of the glass in our DFT code, once with HSE06 and twice with dielectric-dependent PBE0, 6 runs (98 atoms): 205 to 414 s each on 16 vCPUs (AMD EPYC).", "melt and quench of the insulator on the channel with PET-MAD, 10 runs (247 atoms): 694 to 2,693 s each on 16 vCPUs (AMD EPYC, Intel Xeon).", "r²SCAN relaxation of the stack in our DFT code, 10 runs (247 atoms): 261 to 708 s each on 16 vCPUs (AMD EPYC, Intel Xeon)."]}